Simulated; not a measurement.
{"material": "amorphous Hf₅₆Nb₂₂La₁₆Y₆ oxide", "family": "amorphous high-κ oxides", "design": {"base": "Hf", "second": "Nb", "second_percent": 22, "third": "La", "third_percent": 16, "fourth": "Y", "fourth_percent": 6, "nitrogen": 0}, "nominal_atomic_percent": {"Hf": 18.67, "La": 5.33, "Nb": 7.33, "O": 66.67, "Y": 2.0}, "method": "One cell of this glass, which learned potentials quenched from the melt and DFT then relaxed. One cell's values scatter about the glass's. Springs kept the hot anions from pairing. So fast a quench leaves more disorder than a real glass has, and the composition may really crystallise or unmix. VASP then calculated the cells in r²SCAN+rVV10 at one k-point, without spin. A cell counts as relaxed if no force is over 0.15 eV/Å. A learned potential proposes how the ions follow a strain or a field, and directions in which it slides are pinned. That can leave one cell's modulus a fifth too high. The moduli are Voigt's averages, an upper bound. Neighbours are counted within 1.32 times the cation's usual distance to its three nearest anions, and their means are over the cations. The mean bond length averages each kind of bond's median. The formation energy is from the elements' crystals and molecules, whose runs had their own cutoff and k-meshes, with no correction. The electrons' responses are plain r²SCAN's. The spectrum is of independent electrons on a finer mesh, with the empty bands raised by HSE06's shift. Tauc's line is fitted where α is 30,000 to 200,000 per cm, and no gap is given where it ends well below the cells' lowest transitions. The index is at 633 nm, from ε∞ in a finite field, with that spectrum's dispersion.", "check_against_measurements": {"summary": "Against measurements on dense films and bulk glasses of oxides and oxynitrides, this method's mean error, and its root-mean-square error in a change, were: density 1% low and 5% (45 cases); Young's modulus 18% low and 21% (29 cases); index 1% high and 3% (34 cases); dielectric constant κ 3% low and 37% (76 cases); Tauc gap 13% low and 23% (31 cases, and 1 with no value). Over amorphous materials of all sorts, they were 1% high and 2% for 50 bond lengths, and 1% high and 13% for 53 coordination numbers. No formation energy or thermal conductivity was compared.", "properties": {"density": {"bar": "met", "least_change_taken_as_resolved": "12%"}, "Young's modulus": {"bar": "missed, with an error in a change of 21% (23% among films), against a bar of 11% and 64% for predicting no change", "least_change_taken_as_resolved": "26%"}, "refractive index": {"bar": "missed, with an error in a change of 4.1% among films, against a bar of 3.5% and 19% for predicting no change", "least_change_taken_as_resolved": "7%"}, "dielectric constant κ": {"bar": "missed, with an error in a change of 37% (45% among films), against a bar of 15% and 90% for predicting no change", "least_change_taken_as_resolved": "57%"}, "Tauc gap": {"bar": "missed, with an error in a change of 23%, against a bar of 9% and 39% for predicting no change", "least_change_taken_as_resolved": "26%"}, "mean bond length": {"bar": "missed, with an error in a change of 2.7% among films, against a bar of 2% and 22% for predicting no change", "least_change_taken_as_resolved": "4%"}, "mean coordination number": {"bar": "missed, with an error in a change of 13% (15% among films), against a bar of 10% and 69% for predicting no change", "least_change_taken_as_resolved": "17%"}}}, "atoms_in_the_cell": {"Hf": 19, "La": 5, "Nb": 7, "O": 66, "Y": 2}, "density_g_per_cm3": 7.544, "youngs_modulus_gpa": 130.667, "mean_coordination": 6.394, "mean_bond_length_angstrom": 2.168, "formation_energy_ev_per_atom": -3.57, "static_dielectric_constant": 23.232, "refractive_index": 2.11, "tauc_gap_ev": 4.427, "bulk_modulus_gpa": 106.309, "shear_modulus_gpa": 50.445, "electronic_dielectric_constant": 4.298, "hse06_gap_between_levels_at_gamma_ev": 4.563, "failures": [], "structure_from_the_learned_potential": {"cubic_cell_side_angstrom": 10.989, "positions_angstrom": {"Hf": [[2.336, 6.229, 7.085], [6.129, 5.303, 4.265], [1.794, 0.514, 8.944], [3.852, 0.835, 5.726], [3.528, 3.211, 4.012], [7.869, 8.205, 6.334], [5.63, 6.295, 7.657], [6.808, 8.497, 2.709], [1.65, 10.661, 2.899], [9.443, 10.794, 4.05], [9.883, 8.512, 1.507], [10.525, 7.207, 9.068], [5.434, 10.42, 8.187], [4.741, 8.5, 5.142], [8.989, 5.188, 6.143], [10.866, 6.504, 3.925], [0.532, 5.6, 0.801], [4.454, 10.124, 0.363], [8.466, 4.853, 2.245]], "La": [[2.858, 7.537, 2.475], [7.168, 1.912, 6.025], [6.396, 1.579, 2.239], [1.244, 9.098, 6.104], [0.706, 1.954, 5.736]], "Nb": [[3.31, 2.795, 0.432], [9.766, 0.346, 0.021], [9.349, 10.712, 7.628], [4.194, 6.318, 10.544], [7.653, 4.9, 9.623], [0.494, 2.808, 2.416], [10.959, 3.955, 8.326]], "O": [[8.761, 6.431, 9.914], [10.235, 3.957, 1.462], [3.104, 2.76, 6.036], [6.137, 8.41, 7.814], [0.577, 0.655, 10.534], [4.149, 5.192, 6.85], [3.473, 7.798, 6.47], [10.294, 3.66, 6.485], [0.46, 10.742, 4.617], [2.751, 9.744, 1.476], [8.959, 3.815, 8.817], [7.272, 6.364, 3.009], [9.585, 4.85, 4.079], [1.282, 5.764, 2.696], [6.007, 6.816, 5.683], [2.939, 9.333, 4.264], [3.558, 10.403, 9.344], [4.994, 7.657, 3.321], [7.005, 3.775, 3.078], [2.89, 2.131, 9.604], [9.105, 0.732, 9.248], [7.758, 0.858, 4.062], [6.775, 8.994, 4.782], [4.192, 3.039, 2.116], [9.464, 1.058, 6.287], [5.067, 1.412, 7.48], [4.592, 7.907, 0.491], [10.642, 10.494, 1.929], [9.856, 6.459, 1.983], [7.722, 6.279, 7.445], [1.649, 1.452, 1.789], [4.216, 4.253, 10.553], [2.533, 6.229, 0.417], [8.583, 1.293, 1.056], [2.288, 0.291, 6.896], [0.447, 8.314, 3.121], [1.232, 7.639, 8.092], [9.334, 9.61, 5.819], [10.374, 1.781, 3.459], [7.567, 4.357, 0.392], [5.19, 2.015, 4.57], [7.837, 8.059, 1.05], [1.225, 6.588, 5.426], [4.211, 5.037, 3.995], [1.474, 3.442, 3.876], [7.355, 10.768, 7.462], [9.212, 7.034, 5.327], [1.703, 3.741, 0.84], [10.379, 5.825, 7.577], [9.381, 9.518, 10.738], [7.209, 4.282, 5.69], [0.567, 2.163, 8.248], [0.199, 10.362, 8.025], [6.146, 6.429, 9.825], [3.738, 6.674, 8.835], [0.148, 5.177, 9.848], [5.816, 10.113, 1.941], [2.752, 1.044, 4.038], [4.898, 10.211, 6.182], [0.157, 7.529, 0.053], [8.726, 9.191, 3.105], [4.444, 1.129, 0.549], [9.062, 8.613, 8.181], [6.096, 10.072, 10.06], [1.831, 4.442, 7.925], [6.127, 4.332, 8.461]], "Y": [[4.013, 3.369, 8.069], [7.45, 8.321, 9.918]]}}, "structure_relaxed_by_dft": {"cubic_cell_side_angstrom": 10.953, "positions_angstrom": {"Hf": [[2.341, 6.171, 7.03], [6.058, 5.376, 4.228], [1.777, 0.5, 8.907], [3.843, 0.815, 5.692], [3.526, 3.21, 4.007], [7.834, 8.182, 6.333], [5.621, 6.25, 7.648], [6.812, 8.478, 2.718], [1.637, 10.644, 2.864], [9.423, 10.778, 4.054], [9.855, 8.522, 1.481], [10.499, 7.18, 9.019], [5.419, 10.383, 8.18], [4.726, 8.479, 5.131], [8.936, 5.171, 6.094], [10.808, 6.528, 3.895], [0.509, 5.612, 0.773], [4.434, 10.043, 0.37], [8.432, 4.852, 2.265]], "La": [[2.862, 7.481, 2.485], [7.151, 1.934, 5.994], [6.361, 1.585, 2.219], [1.255, 9.059, 6.081], [0.72, 1.959, 5.697]], "Nb": [[3.247, 2.716, 0.465], [9.712, 0.39, 0.006], [9.328, 10.658, 7.596], [4.176, 6.241, 10.522], [7.631, 4.871, 9.627], [0.514, 2.859, 2.389], [10.897, 3.929, 8.292]], "O": [[8.743, 6.4, 9.898], [10.185, 3.974, 1.445], [3.105, 2.739, 6.019], [6.121, 8.372, 7.824], [0.569, 0.665, 10.5], [4.163, 5.152, 6.784], [3.473, 7.759, 6.457], [10.161, 3.589, 6.483], [0.473, 10.705, 4.597], [2.726, 9.689, 1.47], [8.971, 3.759, 8.914], [7.308, 6.387, 3.036], [9.579, 4.818, 4.058], [1.253, 5.745, 2.676], [6.019, 6.828, 5.7], [2.981, 9.33, 4.246], [3.546, 10.345, 9.32], [5.026, 7.538, 3.344], [6.925, 3.823, 3.079], [2.884, 2.107, 9.58], [9.081, 0.765, 9.185], [7.741, 0.885, 4.029], [6.75, 9.002, 4.781], [4.179, 3.031, 2.108], [9.449, 1.007, 6.211], [5.075, 1.404, 7.453], [4.586, 7.851, 0.513], [10.604, 10.5, 1.908], [9.81, 6.47, 1.974], [7.716, 6.247, 7.444], [1.706, 1.492, 1.742], [4.18, 4.216, 10.567], [2.502, 6.228, 0.403], [8.528, 1.334, 1.046], [2.274, 0.291, 6.868], [0.489, 8.324, 3.096], [1.24, 7.575, 8.047], [9.331, 9.548, 5.797], [10.386, 1.771, 3.409], [7.511, 4.345, 0.429], [5.177, 1.988, 4.545], [7.818, 8.051, 1.05], [1.225, 6.583, 5.379], [4.138, 5.06, 3.951], [1.485, 3.468, 3.869], [7.346, 10.69, 7.435], [9.178, 7.017, 5.299], [1.657, 3.751, 0.817], [10.344, 5.778, 7.524], [9.317, 9.527, 10.698], [7.138, 4.308, 5.659], [0.576, 2.138, 8.198], [0.211, 10.278, 8.019], [6.121, 6.397, 9.804], [3.713, 6.568, 8.8], [0.174, 5.193, 9.781], [5.777, 10.073, 1.965], [2.722, 1.062, 4.019], [4.869, 10.163, 6.203], [0.142, 7.545, 0.034], [8.723, 9.161, 3.11], [4.402, 1.09, 0.564], [9.038, 8.584, 8.154], [6.086, 10.043, 10.053], [1.818, 4.398, 7.867], [6.12, 4.294, 8.447]], "Y": [[4.005, 3.346, 8.052], [7.422, 8.29, 9.892]]}}, "run_times": ["melt and quench on the learned potential PET-MAD-S 1.6 (with VASP's single points, to correct its pressure), 6 runs (99 to 102 atoms): 6,703 to 15,864 s each on 4 vCPUs (AMD EPYC).", "r²SCAN+rVV10 relaxation in VASP, 6 runs (99 to 102 atoms): 354 to 2,585 s each on 16 vCPUs (AMD EPYC, Intel Xeon).", "r²SCAN response to a field in VASP, 4 runs (99 to 102 atoms): 3,583 to 4,807 s each on 16 vCPUs (AMD EPYC).", "r²SCAN+rVV10 force constants in VASP, 4 runs (99 to 102 atoms): 1,069 to 1,288 s each on 16 vCPUs (AMD EPYC, Intel Xeon).", "r²SCAN+rVV10 elastic constants in VASP, 6 runs (99 to 102 atoms): 1,744 to 3,958 s each on 16 vCPUs (AMD EPYC, Intel Xeon).", "HSE06 levels in VASP, 4 runs (99 to 102 atoms): 349 to 1,084 s each on 16 vCPUs (AMD EPYC, Intel Xeon).", "r²SCAN optical spectrum in VASP, 4 runs (99 to 102 atoms): 663 to 1,616 s each on 16 vCPUs (AMD EPYC, Intel Xeon).", "r²SCAN response to a field in VASP (again, by damped steps, as the Born charges had missed their sum rule) (99 atoms): 5,552 s on 16 vCPUs (AMD EPYC)."]}